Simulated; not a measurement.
{"formula": "Tl3CuO2", "space_group": "Pnnm", "property": "effective masses", "method": {"name": "r²SCAN+rVV10 without spin–orbit coupling or phonons, as the bare bands' conductivity masses, averaged over each edge's carriers at 300 K", "program": "The DFT code and BoltzTraP2 26.3.1"}, "notes": ["The layers lie in the ac plane.", "A carrier's mass is the harmonic mean over directions.", "The distance to the next band is the least at one k-point, among the states within 0.1 eV of the edge.", "Spin–orbit coupling on its heavy atoms can change the masses markedly.", "Coordinates of k are in the reciprocal axes of the conventional cell.", "The remaining notes are on the crystal's structure and ground state.", "r²SCAN binds monovalent Cu in oxides too weakly against divalent Cu and the metal, by about 0.1 eV for each Cu atom in our test against measurement. So it makes Cu₂O unstable against CuO and Cu, though the real one is stable.", "r²SCAN+rVV10 puts Cu's and Ag's filled d levels too high, so such a compound's gap is typically 0.8 to 1.5 eV too narrow, and can close.", "With spin–orbit coupling a gap in r²SCAN+rVV10 is usually too narrow, so it needn't be nearer the real one than the gap without."], "caution": "Some of these results are doubtful; see the notes after them.", "structure": {"cell": {"a": 6.43, "b": 11.382, "c": 3.511}, "sites": [["Tl", "2a", 0, 0, 0], ["Tl", "4g", 0.348, 0.2382, 0], ["Cu", "2c", 0, 0.5, 0], ["O", "4g", 0.2107, 0.6032, 0]], "relaxed_in": "r²SCAN+rVV10", "starting_structure": "a calculated one from the Alexandria database"}, "values": {"electron_mass_mₑ": 0.35, "electron_masses_by_direction_mₑ": {"along c": 0.26, "along a": 0.31, "along b": 0.68}, "electron_mass_within_layers_mₑ": 0.28, "electron_density_of_states_mass_mₑ": 0.83, "effective_density_of_conduction_states_at_300_K_per_cm3": 1.9e+19, "conduction_bottom_at": "Γ", "distance_to_the_next_conduction_band_eV": 0.0, "hole_mass_mₑ": 0.52, "hole_masses_by_direction_mₑ": {"along b": 0.26, "along a": 0.73, "along c": 1.9}, "hole_mass_within_layers_mₑ": 1.1, "hole_density_of_states_mass_mₑ": 0.65, "effective_density_of_valence_states_at_300_K_per_cm3": 1.3e+19, "valence_top_at": "Γ", "distance_to_the_next_valence_band_eV": 0.28}, "ground_state": {"method": "r²SCAN+rVV10", "program": "dft", "energy_above_hull_meV_per_atom": 104, "magnetic_order": "none"}, "notes_on_the_results": {"notes": ["HSE06 puts the conduction bottom at zone-boundary point k = (0.5, 0, 0.5), so the electrons' masses may differ from these.", "The gap of these bands, 0.15 eV, is well under HSE06's with spin–orbit coupling, 0.49, so a light band's mass is probably too light."], "on_the_method": {"known_error": "These bands' gap is far from HSE06's, which our tests don't cover, and a light band's mass can then be off by a factor of two or more."}}, "run_times": {"this_property": ["r²SCAN+rVV10 single point with band energies, 6 runs (12 atoms, 135 k-points): from 12 s (bands at 48 k-points) to 25 s (bands at 320 k-points) on 16 vCPUs (Intel Xeon), summing to 99 s.", "BoltzTraP2, band interpolation and Boltzmann transport (12 atoms, 4 bands, 674 irreducible k-points): 16 s on 4 vCPUs (AMD EPYC).", "Together these used 27 vCPU-minutes."]}}